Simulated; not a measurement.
{"formula": "TaPd4Au4", "space_group": "I4/mmm", "property": "plasma frequency and Fermi velocity", "method": {"name": "r²SCAN", "program": "The DFT code and BoltzTraP2 26.3.1", "known_error": "In our tests on 28 metals, its plasma frequencies missed the measured ones by 13% in the median and were mostly too high, most of all in the magnets Fe and FeSn, at 1.7 and 2.6 times the measured."}, "notes": ["BoltzTraP2 interpolated the bands from 150 irreducible k-points. The sums over the Fermi surface are at 300 K, without spin–orbit coupling. The plasma frequency is Drude's, unscreened. All electrons are taken to have one mean free path λ, which isn't calculated. Correlations that make electrons heavier are left out."], "structure": {"cell": {"a": 8.685, "c": 3.869}, "sites": [["Ta", "2a", 0, 0, 0], ["Pd", "8h", 0.3423, 0.3423, 0], ["Au", "8i", 0.3276, 0, 0]], "relaxed_in": "r²SCAN", "starting_structure": "a calculated one, made by putting other elements into a structure from the Materials Project or the Crystallography Open Database and relaxing it with the learned potential PET-OMat"}, "values": {"plasma_frequency_eV": 3.98, "rms_fermi_velocity_1e5_m_per_s": 5.74, "resistivity_times_mean_free_path_1e-16_ohm_m2": 20.3, "lowest_plasma_frequency_eV": 3.9, "highest_plasma_frequency_eV": 4.14, "resistivity_times_mean_free_path_along_best_axis_1e-16_ohm_m2": 19.7, "resistivity_times_mean_free_path_along_worst_axis_1e-16_ohm_m2": 20.7}, "ground_state": {"method": "r²SCAN", "program": "dft", "energy_above_hull_meV_per_atom": 4, "magnetic_order": "none"}, "notes_on_the_results": {"notes": ["The plasma frequency is 3.90 eV in the ab plane and 4.14 along c, with a root mean square of 3.98. On their own k-mesh, these sums have 0.30 states per eV and atom at the Fermi level.", "The resistivity times λ is 20.7 × 10⁻¹⁶ Ω m² in the ab plane and 19.7 along c, with a harmonic mean of 20.3."]}, "run_times": {"this_property": ["r²SCAN single point with band energies (9 atoms, 320 k-points, bands at 78 k-points): 14 s on 4 vCPUs (AMD EPYC).", "r²SCAN single point with band energies, 2 runs (9 atoms, 320 k-points): 8 s (bands at 150 k-points) and 17 s (bands at 320 k-points) on 16 vCPUs (AMD EPYC).", "BoltzTraP2, band interpolation and Boltzmann transport, 2 runs (9 atoms, 6 bands): 13 s (78 irreducible k-points) and 14 s (150 irreducible k-points) on 4 vCPUs (AMD EPYC).", "Together these used 9.4 vCPU-minutes."]}}